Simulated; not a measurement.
{"formula": "ScTi2", "space_group": "Cmcm", "property": "Bader charges", "method": {"name": "r²SCAN, with Bader's analysis of the density", "program": "our DFT code", "known_error": "In our tests on over 100 crystals, our DFT code's and VASP's mean charges of an element differed by 0.01 e in the median, and by about 0.3 e at most, in perchlorates, where our DFT code's match a calculation with all the electrons."}, "notes": ["Sites are numbered by element in the order of the structure's list, and are given only where an element's atoms differ by 0.05 e or more.", "A Bader charge is not an oxidation state: in a salt it's usually smaller, and in an alloy it also counts how the atoms share the space.", "Our own script averages the atoms' charges, and gives any maximum of the density on a bond between two like atoms of a non-metal or metalloid to those atoms.", "Electrons between the atoms, as in an electride, count as an atom's unless the density has a maximum there.", "The remaining notes are on the crystal's structure and ground state.", "r²SCAN can give a metal moments that are too large, or that the real one lacks, and can choose the wrong order."], "caution": "The crystal's structure or ground state is in some doubt; see the notes after the results.", "structure": {"cell": {"a": 3.053, "b": 15.958, "c": 4.869}, "sites": [["Sc", "4c", 0, 0.0589, 0.25], ["Ti", "4c", 0, 0.3776, 0.25], ["Ti", "4c", 0, 0.7276, 0.25]], "relaxed_in": "r²SCAN", "starting_structure": "a calculated one from the Open Quantum Materials Database"}, "values": {"mean_charges_e": {"Sc": 1.01, "Ti": -0.5}, "charges_of_unlike_sites_e": {"Ti1": -0.94, "Ti2": -0.07}, "mean_basin_volumes_Å3": {"Sc": 14.8, "Ti": 22.3}}, "ground_state": {"method": "r²SCAN", "program": "our DFT code", "energy_above_hull_meV_per_atom": 60, "magnetic_order": "antiferromagnetic"}, "notes_on_the_results": {"notes": ["The remaining notes are on the crystal's structure and ground state.", "In its magnetic order, a distortion strains the crystal by up to 0.3% and shifts atoms by up to 0.04 Å, which is averaged out in the structure that is given."]}, "run_times": {"this_property": ["Our DFT code, r²SCAN single point with Bader charges (12 atoms, 480 k-points, spin-polarised): 2.1 min on 16 vCPUs (AMD EPYC)."]}}